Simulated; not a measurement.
{"material": "amorphous SiO₂/largely crystalline HfO₂ with an oxide layer of 50% P and 50% Zr", "family": "dipole layers between amorphous silica and largely crystalline hafnia", "design": {"dopant": "Zr", "codopant": "P", "share": 50}, "added_cations_1e14_per_cm2": {"P": 3.63, "Zr": 3.63}, "method": "Learned potentials made this structure. NEP89 quenched the two films, and PET-MAD relaxed them, and then, with every mass set to 25 u, melted the middle of the stack at 5000 K, held it at 3200 K for 4.5 ps, cooled it to 1400 K in 9 ps and then to 100 K, and relaxed it. r²SCAN at 500 eV (PAW, Γ point, dipole correction) then relaxed it for up to 12 steps, towards 0.12 eV/Å. Atoms tagged 0 stayed where the potentials put them, and those tagged 2 moved as one body. The undoped stacks' and crystalline oxides' values were calculated beforehand in the DFT code, with the same PAW files. A threshold shift is the vacuum step of a blank, which is the same stack with a layer of HfO₂, less this stack's. In trials with P alone, no chain of bonds joined the silica to the hafnia in 3 of 16 cells. The shift of such a cell is that of two separate faces with the oxide between them, and not of a bonded gate stack.", "check_against_measurements": "This method missed its check: for six elements, differences between mean shifts were 0.32 V off, where 0.25 was allowed and predicting no change gives 0.44. That supports a large change's direction, and not its size. The other quantities are unchecked. No measured shift was compared for P. No measured shift was compared for Zr.", "limits": "There is no silicon channel, gate metal or fixed charge, and the layer was put at the interface by hand. The potentials have no explicit long-range electrostatics. PET-MAD's energies favour large dipoles more than r²SCAN's do, so it probably exaggerates differences between layers. The slab's free faces can set its gap. The melt's height is fixed by an assumed volume for each oxide, which the added thickness mostly repeats.", "note": "This is one small glass. Its step scatters from glass to glass by 0.6 to 1.2 V, depending on the layer, so only the mean of many is a prediction. A state's shares are as the DFT code divides it among the atoms, and another division would give other shares.", "zero_of_the_shifts": "The blank only adds HfO₂ to HfO₂, which should shift nothing, yet its vacuum step lies 0.26 ± 0.05 V from that of the stack with no layer, for an unknown cause. So the zero of these shifts is unsure by about that much, and those from the blank were mostly more negative than the measured ones.", "threshold_shift_of_all_cells_V": {"mean": -0.347, "standard_error": 0.082, "cells": 127, "mean_from_the_stack_with_no_layer": -0.082}, "r2SCAN": {"vacuum_step_hafnia_less_silica_eV": -1.453, "slab_gap_eV": 3.826, "highest_filled_state_shares": {"Si": 0.0, "O": 0.96, "Hf": 0.04, "P": 0.0, "Zr": 0.0}, "lowest_empty_state_shares": {"Si": 0.0, "O": 0.32, "Hf": 0.13, "P": 0.01, "Zr": 0.53}, "threshold_shift_V": -0.569, "largest_force_left_eV_per_angstrom": 0.075, "dopants": {"P": {"effective_coordination_number": 3.96, "oxygen_bond_angstrom": 1.54, "share_of_its_oxygens_on_Si": 0.06, "share_of_its_oxygens_on_Hf": 0.56}, "Zr": {"effective_coordination_number": 4.65, "oxygen_bond_angstrom": 2.054, "share_of_its_oxygens_on_Si": 0.28, "share_of_its_oxygens_on_Hf": 0.33}}, "Si_O_Si_bridges": 44, "oxygens_on_one_Si": 8, "O_O_bonds": 0}, "structure_from_the_learned_potentials": {"cell_angstrom": [10.5, 10.5, 30.0], "elements": "Si O Si O Si O Si Si O O O Si O Si O O O Si O O O O Si O Si O O O O Si O O O O O O Si Si Si Si Si O O O O O Si O O O O O O O O O Si O O O Si Si O O O Si O Si O O Si Si O O Hf Hf O O Hf O Hf O O O O Hf Hf O Hf O Hf O O Hf O O O O O Hf O Hf O O O O Hf O O O O Hf O O Hf O O Hf Hf O O Hf O Hf Hf O Hf O O O Hf O O O Hf O O O O O O Hf Hf O O O P O O O O O O O O P Zr O O P O Zr O O Zr O O Zr O P", "tags": "01010000111111011111110110011001001011101000011110000010000101001101001012122112212112211222111221112121111122121111221112221212122122122212122211111111111111111111111111", "positions_angstrom": [[3.743, 9.258, 7.34], [4.877, 3.79, 11.035], [0.996, 9.025, 6.498], [3.487, 1.59, 10.795], [5.669, 6.847, 7.506], [3.729, 0.395, 7.553], [1.188, 6.043, 6.179], [9.689, 3.949, 5.948], [9.445, 9.019, 12.457], [1.868, 7.98, 12.839], [8.575, 4.12, 12.596], [8.713, 1.28, 9.388], [1.355, 7.696, 10.33], [1.497, 4.107, 10.712], [6.398, 7.084, 8.931], [8.05, 6.721, 13.353], [4.327, 3.122, 13.613], [7.582, 5.421, 12.502], [0.142, 4.572, 9.994], [8.997, 0.002, 10.312], [6.137, 4.937, 13.068], [1.172, 2.59, 11.249], [3.985, 4.706, 6.3], [8.692, 1.398, 12.933], [1.955, 1.119, 11.155], [5.349, 4.508, 5.375], [6.988, 3.467, 7.208], [8.592, 2.518, 10.461], [3.28, 4.084, 15.801], [10.188, 5.199, 8.613], [9.614, 4.097, 7.575], [1.594, 0.436, 12.543], [8.946, 6.193, 8.898], [3.477, 3.138, 6.539], [1.946, 5.37, 11.67], [4.702, 2.614, 8.62], [5.415, 3.596, 12.529], [9.469, 7.509, 13.223], [3.967, 2.936, 10.007], [4.295, 1.884, 7.236], [8.238, 2.637, 12.041], [2.595, 9.152, 6.191], [4.532, 5.652, 7.551], [8.241, 4.316, 5.242], [0.747, 9.041, 8.109], [2.694, 3.87, 9.643], [1.325, 6.908, 11.768], [8.166, 8.104, 10.426], [10.278, 6.57, 12.183], [8.18, 1.117, 6.204], [0.695, 7.567, 5.832], [9.844, 1.242, 8.213], [0.072, 10.287, 6.01], [0.232, 5.026, 5.361], [1.65, 10.441, 10.056], [2.716, 5.594, 5.775], [6.854, 4.629, 6.057], [5.634, 1.477, 6.424], [7.288, 1.22, 8.615], [6.575, 2.415, 12.412], [9.772, 1.103, 6.562], [8.37, 9.408, 11.283], [5.046, 8.304, 7.003], [3.22, 8.6, 8.733], [7.359, 5.695, 10.935], [7.72, 6.734, 9.764], [6.85, 6.189, 6.567], [1.746, 8.954, 9.383], [0.929, 5.877, 7.79], [10.278, 2.436, 5.764], [4.369, 3.049, 15.241], [7.044, 1.832, 7.119], [7.009, 9.821, 12.051], [3.07, 3.03, 22.745], [8.593, 10.054, 20.569], [1.821, 6.522, 24.331], [5.924, 4.777, 24.755], [1.122, 5.647, 17.601], [1.191, 1.222, 18.606], [0.674, 4.773, 24.758], [1.821, 3.024, 24.331], [2.163, 10.024, 17.961], [8.319, 3.024, 22.746], [4.895, 9.65, 18.627], [5.808, 7.541, 17.014], [9.733, 8.272, 23.227], [7.071, 3.025, 24.332], [3.258, 2.009, 18.854], [0.114, 4.497, 19.241], [0.676, 8.273, 24.752], [4.483, 8.276, 23.227], [5.598, 10.026, 22.942], [6.351, 1.085, 17.494], [2.894, 3.063, 20.66], [7.834, 9.291, 18.662], [0.676, 1.275, 24.754], [8.318, 6.528, 22.745], [9.027, 1.416, 21.045], [9.676, 6.379, 19.217], [5.914, 8.769, 20.183], [3.117, 4.778, 24.704], [8.207, 6.434, 20.674], [0.347, 6.521, 22.942], [1.806, 4.966, 20.252], [6.272, 5.062, 17.628], [2.108, 7.727, 19.339], [5.117, 1.207, 19.299], [9.811, 8.27, 20.99], [0.349, 3.025, 22.941], [3.067, 10.024, 22.744], [10.416, 10.219, 19.432], [9.734, 4.773, 23.228], [9.557, 4.608, 21.045], [6.371, 2.775, 19.314], [7.121, 2.988, 17.37], [4.191, 4.7, 21.038], [8.368, 1.278, 24.703], [1.82, 10.023, 24.329], [0.205, 8.239, 19.141], [1.034, 2.435, 20.233], [4.268, 1.55, 21.102], [9.734, 1.275, 23.228], [5.925, 1.275, 24.757], [7.069, 6.525, 24.33], [7.96, 3.208, 20.635], [3.118, 8.275, 24.702], [3.227, 6.378, 20.58], [3.118, 1.276, 24.697], [7.418, 8.266, 21.24], [8.365, 4.776, 24.7], [4.483, 4.776, 23.228], [4.291, 6.518, 18.617], [8.369, 8.275, 24.704], [8.318, 10.026, 22.746], [1.371, 4.091, 16.114], [5.597, 3.025, 22.943], [3.068, 6.525, 22.745], [5.926, 8.278, 24.754], [4.559, 9.7, 16.161], [0.345, 10.024, 22.942], [4.33, 8.068, 21.081], [4.486, 1.275, 23.226], [7.072, 10.025, 24.332], [5.597, 6.527, 22.94], [4.908, 0.302, 13.934], [8.458, 2.129, 15.934], [3.946, 0.139, 15.1], [2.292, 7.443, 16.293], [1.012, 3.209, 17.832], [10.472, 7.825, 17.106], [0.283, 2.701, 15.222], [10.081, 0.349, 14.844], [6.61, 6.945, 19.268], [7.328, 9.896, 15.244], [7.029, 4.906, 20.908], [5.772, 6.406, 18.065], [7.012, 0.458, 13.621], [0.573, 5.836, 15.342], [3.726, 1.568, 15.697], [0.913, 6.788, 16.51], [10.317, 1.072, 17.152], [3.332, 8.566, 17.683], [6.538, 0.177, 20.426], [8.771, 3.517, 18.697], [6.651, 9.613, 17.053], [10.202, 8.056, 14.516], [5.85, 3.166, 15.804], [0.932, 9.561, 13.787], [2.572, 10.053, 14.877], [9.888, 1.536, 15.759]]}, "structure_after_r2SCAN": {"cell_angstrom": [10.5, 10.5, 30.0], "elements": "Si O Si O Si O Si Si O O O Si O Si O O O Si O O O O Si O Si O O O O Si O O O O O O Si Si Si Si Si O O O O O Si O O O O O O O O O Si O O O Si Si O O O Si O Si O O Si Si O O Hf Hf O O Hf O Hf O O O O Hf Hf O Hf O Hf O O Hf O O O O O Hf O Hf O O O O Hf O O O O Hf O O Hf O O Hf Hf O O Hf O Hf Hf O Hf O O O Hf O O O Hf O O O O O O Hf Hf O O O P O O O O O O O O P Zr O O P O Zr O O Zr O O Zr O P", "tags": "01010000111111011111110110011001001011101000011110000010000101001101001012122112212112211222111221112121111122121111221112221212122122122212122211111111111111111111111111", "positions_angstrom": [[3.743, 9.258, 7.34], [4.932, 3.581, 11.171], [0.996, 9.025, 6.498], [3.521, 1.453, 10.76], [5.669, 6.847, 7.506], [3.729, 0.395, 7.553], [1.188, 6.043, 6.179], [9.689, 3.949, 5.948], [9.655, 8.928, 12.439], [2.108, 7.823, 12.739], [8.729, 4.129, 12.553], [8.723, 1.242, 9.394], [1.388, 7.585, 10.272], [1.526, 3.996, 10.695], [6.398, 7.084, 8.931], [8.204, 6.678, 13.358], [4.652, 2.878, 13.804], [7.686, 5.387, 12.506], [0.198, 4.51, 9.955], [9.036, -0.042, 10.305], [6.276, 4.826, 13.105], [1.212, 2.482, 11.267], [3.985, 4.706, 6.3], [9.011, 1.469, 13.046], [2.009, 1.013, 11.204], [5.349, 4.508, 5.375], [6.988, 3.467, 7.208], [8.684, 2.461, 10.483], [3.892, 3.752, 16.12], [10.188, 5.199, 8.613], [9.614, 4.097, 7.575], [1.817, 0.332, 12.634], [8.946, 6.193, 8.898], [3.477, 3.138, 6.539], [2.029, 5.247, 11.633], [4.702, 2.614, 8.62], [5.604, 3.43, 12.623], [9.65, 7.433, 13.219], [4.021, 2.831, 10.056], [4.295, 1.884, 7.236], [8.437, 2.608, 12.08], [2.595, 9.152, 6.191], [4.532, 5.652, 7.551], [8.241, 4.316, 5.242], [0.747, 9.041, 8.109], [2.755, 3.763, 9.676], [1.445, 6.786, 11.701], [8.148, 8.098, 10.481], [10.41, 6.484, 12.158], [8.18, 1.117, 6.204], [0.695, 7.567, 5.832], [9.844, 1.242, 8.213], [0.072, 10.287, 6.01], [0.232, 5.026, 5.361], [1.606, 10.332, 10.143], [2.716, 5.594, 5.775], [6.854, 4.629, 6.057], [5.634, 1.477, 6.424], [7.288, 1.22, 8.615], [6.813, 2.321, 12.474], [9.772, 1.103, 6.562], [8.514, 9.368, 11.344], [5.046, 8.304, 7.003], [3.22, 8.6, 8.733], [7.378, 5.695, 10.957], [7.72, 6.738, 9.781], [6.85, 6.189, 6.567], [1.741, 8.897, 9.386], [0.929, 5.877, 7.79], [10.278, 2.436, 5.764], [4.864, 2.679, 15.415], [7.044, 1.832, 7.119], [7.283, 9.857, 12.262], [3.688, 2.636, 22.928], [9.158, 9.666, 20.736], [2.439, 6.127, 24.514], [6.542, 4.382, 24.938], [1.716, 5.29, 17.759], [1.747, 0.85, 18.766], [1.292, 4.378, 24.941], [2.439, 2.63, 24.514], [2.666, 9.579, 18.182], [8.937, 2.629, 22.928], [5.444, 9.29, 18.792], [6.368, 7.179, 17.166], [10.351, 7.878, 23.41], [7.689, 2.63, 24.515], [3.817, 1.567, 19.068], [0.714, 4.135, 19.409], [1.295, 7.878, 24.934], [5.101, 7.882, 23.41], [6.216, 9.631, 23.125], [6.897, 0.732, 17.681], [3.47, 2.666, 20.852], [8.334, 8.921, 18.788], [1.294, 0.88, 24.937], [8.936, 6.133, 22.928], [9.584, 1.023, 21.212], [10.318, 6.027, 19.4], [6.535, 8.32, 20.263], [3.735, 4.383, 24.886], [8.832, 6.044, 20.856], [0.965, 6.126, 23.125], [2.424, 4.556, 20.408], [6.801, 4.666, 17.696], [2.708, 7.317, 19.54], [5.708, 0.813, 19.512], [10.42, 7.906, 21.159], [0.967, 2.63, 23.124], [3.686, 9.629, 22.926], [10.944, 9.86, 19.574], [10.352, 4.378, 23.411], [10.17, 4.225, 21.217], [6.955, 2.398, 19.501], [7.659, 2.635, 17.543], [4.791, 4.299, 21.222], [8.986, 0.883, 24.886], [2.438, 9.628, 24.511], [0.827, 7.893, 19.304], [1.601, 2.049, 20.394], [4.886, 1.181, 21.299], [10.352, 0.88, 23.41], [6.544, 0.88, 24.94], [7.688, 6.131, 24.513], [8.554, 2.827, 20.806], [3.736, 7.88, 24.885], [3.842, 5.978, 20.775], [3.736, 0.882, 24.879], [8.005, 7.861, 21.384], [8.983, 4.381, 24.883], [5.101, 4.381, 23.411], [4.919, 6.141, 18.81], [8.987, 7.881, 24.886], [8.936, 9.632, 22.929], [1.961, 3.762, 16.287], [6.215, 2.63, 23.126], [3.686, 6.13, 22.928], [6.544, 7.883, 24.937], [5.006, 9.378, 16.313], [0.963, 9.629, 23.124], [4.981, 7.645, 21.251], [5.104, 0.88, 23.409], [7.69, 9.63, 24.515], [6.215, 6.132, 23.123], [5.377, 0.069, 14.13], [9.042, 1.87, 16.162], [4.387, -0.183, 15.247], [2.917, 7.085, 16.465], [1.584, 2.848, 17.983], [11.084, 7.478, 17.248], [0.856, 2.402, 15.373], [10.463, 0.132, 14.88], [7.288, 6.497, 19.356], [7.821, 9.704, 15.381], [7.644, 4.53, 21.113], [6.371, 6.022, 18.193], [7.461, 0.425, 13.867], [1.184, 5.543, 15.486], [4.116, 1.236, 15.872], [1.535, 6.444, 16.678], [10.963, 0.682, 17.212], [3.912, 8.183, 17.892], [7.1, -0.261, 20.602], [9.339, 3.163, 18.866], [7.173, 9.283, 17.163], [10.487, 7.876, 14.493], [6.403, 2.649, 15.854], [1.328, 9.343, 13.833], [3.04, 9.716, 14.902], [10.443, 1.25, 15.892]]}, "run_times": ["melt and quench of 2 cells with the learned potential PET-MAD, 64 runs (170 atoms): 2,089 to 5,265 s each on 4 vCPUs (AMD EPYC, Intel Xeon).", "r²SCAN relaxation, 128 runs (170 atoms): 126 to 1,198 s each on 16 vCPUs (AMD EPYC, Intel Xeon).", "HSE06 single point, 4 runs (170 atoms): 763 to 935 s each on 16 vCPUs (Intel Xeon)."]}